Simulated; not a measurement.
{"formula": "RbK2CdBr5", "space_group": "I4/mcm", "property": "electric field gradients and quadrupole couplings", "method": {"name": "r²SCAN+rVV10", "program": "dft", "known_error": "In our tests on 74 crystals, 83 quadrupole couplings of various elements lay typically 10% from the measured ones, and within 25% four times in five, though small ones can be far off."}, "notes": ["The gradients are for atoms at rest. Vzz is the tensor's principal value of largest size. A coupling is the size of eQVzz/h, for the isotope's tabulated quadrupole moment Q (Stone, IAEA, INDC(NDS)-0833, 2021). A site's number counts its element's sites in the structure's order.", "The remaining notes are on the crystal's structure and ground state.", "The gap of a halide in r²SCAN+rVV10 is typically 25 to 35% too narrow, by our tests."], "structure": {"cell": {"a": 8.773, "c": 15.436}, "sites": [["Rb", "4a", 0, 0, 0.25], ["K", "8h", 0.1528, 0.6528, 0], ["Cd", "4b", 0, 0.5, 0.25], ["Br", "4c", 0, 0, 0], ["Br", "16l", 0.1598, 0.6598, 0.357]], "relaxed_in": "r²SCAN+rVV10", "starting_structure": "a calculated one from the Alexandria database"}, "values": {"sites": {"Rb": {"Vzz_1e21_V_per_m2": -1.33, "asymmetry": 0.0, "isotope": "87Rb", "quadrupole_coupling_size_MHz": 4.28, "highest_NQR_line_MHz": 2.14}, "K": {"Vzz_1e21_V_per_m2": -1.62, "asymmetry": 0.25, "isotope": "39K", "quadrupole_coupling_size_MHz": 2.36, "highest_NQR_line_MHz": 1.19}, "Cd": {"Vzz_1e21_V_per_m2": -3.78, "asymmetry": 0.0}, "Br1": {"Vzz_1e21_V_per_m2": -0.87, "asymmetry": 0.0, "Vzz_axis": "along c", "isotope": "79Br", "quadrupole_coupling_size_MHz": 6.46, "highest_NQR_line_MHz": 3.23}, "Br2": {"Vzz_1e21_V_per_m2": 20.7, "asymmetry": 0.11, "Vzz_axis": "towards a neighbouring Cd", "isotope": "79Br", "quadrupole_coupling_size_MHz": 155, "highest_NQR_line_MHz": 77.6}}}, "ground_state": {"method": "r²SCAN+rVV10", "program": "dft", "energy_above_hull_meV_per_atom": 32, "magnetic_order": "none"}, "notes_on_the_results": {"notes": ["By Löwdin's projections, Br1's p orbital along the axis of Vzz holds 1.94 electrons, and the two across it 1.93 each on average; Br2's p orbital along the axis of Vzz holds 1.80 electrons, and the two across it 1.95 each on average. These counts move charge from anions to cations, so they compare only between sites with like neighbours, and to about 0.03 electron. In our tests an imbalance of under 0.2 electron followed the gradient poorly."]}, "run_times": {"this_property": ["r²SCAN+rVV10 single point with electric field gradients (18 atoms, 75 k-points): 39 s on 4 vCPUs (Intel Xeon).", "r²SCAN+rVV10 single point (18 atoms, 75 k-points): 51 s on 4 vCPUs (Intel Xeon).", "Together these used 6.0 vCPU-minutes."]}}